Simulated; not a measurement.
{"step": "CCHCH2CCCH2CH2CO* → CCHCHCCCH2CH2CO* + H*", "face": "Ir(211)", "about": "Part of a network of reactions for the thermal atomic layer deposition of Ir on itself. The slab was cut from the crystal at rev-vdW-DF2's lattice (a = 3.859 Å), and is 8.5 Å thick, with its lowest 50% of atoms held. It has (111) terraces three atoms wide, between (100) steps. In rev-vdW-DF2's tests of this slab with Cl, CO and an adatom, a finer k-mesh than the energies' moved an energy of adsorption by up to 0.008 eV (0.4%), a wider cell (where the site was the same) by 0.009 eV (0.5%), and more held layers by 0.02 eV (1.2%), where the percentages are of those energies' mean size.", "method": "Plane-wave PAW DFT in our DFT code. rev-vdW-DF2 made the structures and vibrations, from starts that learned potentials proposed, and r²SCAN+rVV10, optB88-vdW and RPBE are single points on those structures. optB88-vdW is close kin to rev-vdW-DF2, so their agreement shows little, and RPBE has no dispersion, so it binds large fragments too weakly. A star marks what is adsorbed. Each fragment is alone in its cell on a clean face, where a film that grows is crowded and rough. Energies are electronic, with no zero-point energy unless they say so. The slab is Ir72, with its lowest 36 atoms held, in a cell of 1.09 nm² by 25 Å, with a dipole correction. Its k-mesh is 2×2 shifted for structures and 3×3 shifted for energies, which are extrapolated from a Gaussian smearing of 0.2 eV. Each energy had a search for lower electronic states. rev-vdW-DF2's also tested for a magnet, and the other methods have spin only where it found one. Wavenumbers are with the slab held still, so by the reduced mass the stretch of a bond to one of its atoms is too low, by up to about half where that atom is much the lighter. Reactants and products are each at their lowest found, and apart, from runs that aren't among those timed here. Atoms count as bonded within 1.22 times the sum of their covalent radii plus 0.1 Å, and hollows of different stacking aren't told apart.", "search": "The learned potential PET-MAD began 18 scans and 40 guesses with the bonds half made, and refined the lowest, which it also tried at 24 other places. Another learned potential climbed from 32 copies of the lowest tops. DFT tried 4 of the lowest paths, and a lower one may exist. Moves between sites and conformers are taken to be faster than the step. One calculator jumped between all these structures, which is the likely cause of any warning on its trajectory's energy.", "known_errors": ["Against 15 barriers of small molecules on Ru, Rh, Ir and NiAl, derived from measurements (three are those of functionals that match molecular beams, one of them RPBE), the mean absolute error was 0.41 eV (46% of the mean size) in rev-vdW-DF2, 0.50 (55%) in r²SCAN+rVV10, 0.35 (39%) in optB88-vdW and 0.16 (18%) in RPBE. On average rev-vdW-DF2 put the 7 from the gas 0.56 eV (77%) too low, the 5 splittings on the surface 0.29 eV (31%) too low and the 3 recombinations 0.28 eV (22%) too high. In rev-vdW-DF2, 29 differences between them of over 0.2 eV (0.87 on average) were 58% off, and 86% had the right sign. So rev-vdW-DF2 missed our pass mark (0.2 eV and 25%, with differences under 50% off and 85% right in sign). RPBE met it. Trends between faces are barely tested. No measured case had a halogen, a precursor or a large ligand, or was on Mo or a silicide.", "A random 162 steps were searched again on PET-MAD alone, about three times as hard and from another seed. In rev-vdW-DF2 its top was over 0.1 eV lower (about 14% of a typical barrier) in 24, and that much higher in 11. Only 10 of the lower ones were converged saddles that lead to the products, and those were at most 0.5 eV lower.", "As a test of the program alone, VASP made r²SCAN+rVV10 single points on the same structures for 1099 steps of smaller fragments without spin. Its barriers differed from our DFT code's by a mean 0.004 eV (0.6% of their mean size), and by at most 0.03."], "outcome": "The top is a saddle that was converged on DFT's forces, with a negative curvature along its mode. DFT relaxations from its two sides gave the structures before and after it. Those could stop at 0.05 eV/Å, so either may be a shelf and no true minimum.", "top_above_the_reactants_eV": {"rev-vdW-DF2": 0.67, "r²SCAN+rVV10": 0.65, "optB88-vdW": 0.79, "RPBE": 0.88, "range": "0.23 eV, 31% of their mean size (0.14 eV without RPBE)"}, "reaction_energy_eV": {"rev-vdW-DF2": -0.54, "r²SCAN+rVV10": -0.58, "optB88-vdW": -0.58, "RPBE": -0.63, "range": "0.09 eV, 15% of their mean size (0.04 eV without RPBE)", "signs": "agree"}, "rates": {"about": "By transition-state theory, at kT/h over the highest in free energy of the top and the two sides, with no tunnelling, diffusion or count of equivalent paths. Where two fragments meet, a constant is per site, and is to be multiplied by both coverages. The adsorbate's atoms vibrate harmonically on a rigid slab, with imaginary modes and those under 50 cm⁻¹ raised to that, which understates the entropy of what is loosely bound.", "°C": [200, 300, 400], "forward": {"rev-vdW-DF2_zero_point_change_to_the_top_eV": -0.18, "rev-vdW-DF2_prefactor_over_the_top_at_300_°C_per_s": "3.5e+12", "log10_rate_constant_per_s": {"rev-vdW-DF2": [7.2, 8.2, 8.9], "r²SCAN+rVV10": [7.4, 8.4, 9.1], "optB88-vdW": [5.9, 7.1, 8.0], "RPBE": [5.0, 6.3, 7.3], "range": [2.4, 2.1, 1.8], "range_without_RPBE": [1.5, 1.3, 1.1]}}, "backward": {"rev-vdW-DF2_zero_point_change_to_the_top_eV": -0.02, "rev-vdW-DF2_prefactor_over_the_top_at_300_°C_per_s": "1.5e+12", "log10_rate_constant_per_s": {"rev-vdW-DF2": [-0.5, 1.7, 3.3], "r²SCAN+rVV10": [-0.6, 1.6, 3.2], "optB88-vdW": [-2.2, 0.3, 2.1], "RPBE": [-3.6, -0.9, 1.1], "range": [3.1, 2.6, 2.2], "range_without_RPBE": [1.7, 1.4, 1.2]}}}, "in_rev-vdW-DF2": {"apart": {"CCHCH2CCCH2CH2CO*": "C to 3 Ir; C to 1 Ir (×2); C to 2 Ir (×2); O to 1 Ir", "CCHCHCCCH2CH2CO*": "C to 3 Ir; C to 1 Ir (×2); C to 2 Ir; O to 1 Ir", "H*": "H to 2 Ir"}, "along_the_path": {"before": {"eV_against_the_top_on_the_structures_mesh": -0.49, "parting_C4–H5_Å": 1.11, "bonded": "C to 3 Ir; C to 1 Ir (×2); C to 2 Ir (×2); O to 1 Ir"}, "top": {"eV_against_the_top_on_the_structures_mesh": 0.0, "parting_C4–H5_Å": 1.46, "bonded": "C to 3 Ir; C to 1 Ir (×3); H to 1 Ir; C to 2 Ir (×2); O to 1 Ir"}, "after": {"eV_against_the_top_on_the_structures_mesh": -0.6, "parting_C4–H5_Å": 2.73, "bonded": "C to 3 Ir; C to 1 Ir (×3); H to 3 Ir; C to 2 Ir (×2); O to 1 Ir"}}, "at_the_top": {"bonds_to_the_slab_Å": {"C1–Ir(s)": [1.98, 2.06, 2.12], "C2–Ir(s)": [2.14], "C4–Ir(s)": [2.31], "H5–Ir(s)": [1.69], "C7–Ir(s)": [2.04, 2.41], "C8–Ir(s)": [2.06, 2.17], "C15–Ir(s)": [1.96], "O16–Ir(s)": [2.13]}, "own_bonds_Å": {"C1–C2": 1.46, "C2–C4": 1.52, "C4–C7": 1.49, "C7–C8": 1.46, "C8–C9": 1.53, "C9–C12": 1.54, "C12–C15": 1.52, "C15–O16": 1.27}, "bader_charge_e": -1.03, "bader_charges_e": {"C1": -0.4, "C2": -0.07, "C4": -0.07, "C7": -0.18, "C8": -0.23, "C9": 0.05, "C12": 0.03, "C15": 0.65, "O16": -1.05}, "work_function_eV": {"clean": 5.53, "with_it": 4.54}, "d_band_centre_of_the_bonded_atoms_when_clean_eV": -2.04, "largest_move_of_a_slab_atom_Å": 0.19, "wavenumbers_cm-1": "705i 98 127 186 226 255 278 334 367 382 421 450 459 492 523 545 561 574 584 649 707 776 825 885 914 944 983 1030 1054 1062 1107 1117 1161 1176 1228 1249 1260 1276 1376 1391 1427 1816 2921 2923 2934 2966 2980 3005", "structure_Å": "C1 0.00 0.00 1.02; C2 -0.70 -1.24 1.34; H3 -1.64 -1.19 1.90; C4 0.02 -2.58 1.39; H5 1.43 -2.26 1.11; H6 0.37 -2.88 2.39; C7 -0.48 -3.72 0.58; C8 -0.72 -5.06 1.11; C9 -0.89 -5.24 2.62; H10 -0.97 -6.32 2.84; H11 -0.01 -4.87 3.17; C12 -2.17 -4.52 3.07; H13 -2.65 -5.01 3.93; H14 -1.97 -3.48 3.38; C15 -3.17 -4.44 1.92; O16 -4.22 -3.74 2.08; Ir(s) -0.90 -0.78 -0.74; Ir(s) 1.73 0.09 0.05; Ir(s) -0.58 1.76 0.12; Ir(s) 1.29 -2.54 -0.55; Ir(s) -1.19 -3.36 -1.31; Ir(s) -2.66 -5.11 0.15; Ir(s) -0.48 -6.81 0.06; Ir(s) -4.78 -3.40 0.06"}}, "run_times": ["a search for a fragment's poses with the learned potential PET-MAD (88 atoms): 990 s on 16 vCPUs (Intel Xeon).", "a search for a step's saddles with the learned potential PET-MAD (88 atoms): 1,908 s on 16 vCPUs (Intel Xeon).", "rev-vdW-DF2 search for a saddle and its ends in our DFT code, with the learned potential PET-MAD choosing the steps, 2 runs (88 atoms): 683 to 979 s each on 16 vCPUs (Intel Xeon).", "rev-vdW-DF2 relaxation of a slab in our DFT code (72 atoms): 37 s on 16 vCPUs (AMD EPYC).", "rev-vdW-DF2 single point on a slab in our DFT code, with a search for lower electronic states, 3 runs (72 to 88 atoms): 23 to 344 s each on 16 vCPUs (AMD EPYC).", "r²SCAN+rVV10 single point on a slab in our DFT code, with a search for lower electronic states, 2 runs (72 to 88 atoms): 120 to 427 s each on 16 vCPUs (AMD EPYC).", "optB88-vdW single point on a slab in our DFT code, with a search for lower electronic states, 2 runs (72 to 88 atoms): 48 to 133 s each on 16 vCPUs (AMD EPYC, Intel Xeon).", "RPBE single point on a slab in our DFT code, with a search for lower electronic states, 2 runs (72 to 88 atoms): 37 to 110 s each on 16 vCPUs (AMD EPYC, Intel Xeon).", "searches for saddles and their ends with a learned potential, and not DFT (88 atoms): 18 s on one shared H100.", "rev-vdW-DF2 force constants of an adsorbate by finite differences in our DFT code, 3 runs (88 atoms): 533 to 781 s each on 16 vCPUs (AMD EPYC, Intel Xeon)."]}